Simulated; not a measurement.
{"formula": "Cd4OF6", "space_group": "P4_2/nmc", "property": "electric field gradients and quadrupole couplings", "method": {"name": "r²SCAN", "program": "dft", "known_error": "In our tests on 74 crystals, 83 quadrupole couplings of various elements lay typically 10% from the measured ones, and within 25% four times in five, though small ones can be far off."}, "notes": ["The gradients are for atoms at rest. Vzz is the tensor's principal value of largest size. A coupling is the size of eQVzz/h, for the isotope's tabulated quadrupole moment Q (Stone, IAEA, INDC(NDS)-0833, 2021). A site's number counts its element's sites in the structure's order.", "The remaining notes are on the crystal's structure and ground state.", "The gap of an oxide of Zn, Cd, In or tetravalent Sn in r²SCAN is often half the real one."], "caution": "The crystal's structure or ground state is in some doubt; see the notes after the results.", "values": {"sites": {"Cd": {"Vzz_1e21_V_per_m2": -11.1, "asymmetry": 0.19}, "O": {"Vzz_1e21_V_per_m2": -1.64, "asymmetry": 0.0, "Vzz_axis": "along c", "isotope": "17O", "quadrupole_coupling_size_MHz": 1.01, "highest_NQR_line_MHz": 0.304}, "F1": {"Vzz_1e21_V_per_m2": -0.62, "asymmetry": 0.24}, "F2": {"Vzz_1e21_V_per_m2": -2.31, "asymmetry": 0.66}}}, "structure": {"origin_choice": 2, "cell": {"a": 7.508, "c": 5.411}, "sites": [["Cd", "8g", 0.25, 0.002, 0.053], ["O", "2a", 0.75, 0.25, 0.75], ["F", "4d", 0.25, 0.25, 0.3232], ["F", "8f", 0.5372, 0.4628, 0.25]], "relaxed_in": "r²SCAN", "starting_structure": "a measured one from the Crystallography Open Database"}, "ground_state": {"method": "r²SCAN", "program": "dft", "energy_above_hull_meV_per_atom": 0, "magnetic_order": "none"}, "notes_on_the_results": {"notes": ["By Löwdin's projections, O's p orbital along the axis of Vzz holds 1.81 electrons, and the two across it 1.76 each on average. These counts move charge from anions to cations, so they compare only between sites with like neighbours, and to about 0.03 electron. In our tests an imbalance of under 0.2 electron followed the gradient poorly.", "The remaining notes are on the crystal's structure and ground state.", "Learned potentials relaxed some other structures of this formula and put them higher, and DFT didn't calculate them, so one may still be lower."]}, "run_times": {"this_property": ["r²SCAN single point with electric field gradients (22 atoms, 175 k-points): 28 s on 4 vCPUs (AMD EPYC).", "r²SCAN single point (22 atoms, 175 k-points): 62 s on 4 vCPUs (Intel Xeon).", "Together these used 6.0 vCPU-minutes."]}}